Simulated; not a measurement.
{"formula": "CsBaP3", "space_group": "C2/m", "property": "spin–orbit splittings at the band edges", "method": {"name": "r²SCAN with spin–orbit coupling", "program": "dft", "known_error": "In our tests on 11 semiconductors with no atom heavier than tellurium, r²SCAN's split-off energies were typically 5% under the measured ones (in Carrier and Wei, arXiv:cond-mat/0403409), while its gaps are usually too narrow, and its spin splittings have had only one test against measurement (Sakano et al., arXiv:1205.3005)."}, "notes": ["The bands, and so the gap, were made self-consistent with spin–orbit coupling, with no atom moved.", "The crystal has an inversion, which with time reversal keeps every level twofold, so no band's spins are split.", "Coordinates of k are in the reciprocal axes of the conventional cell."], "caution": "The crystal's structure or ground state is in some doubt; see the notes after the results.", "values": {"r²SCAN_gap_without_the_coupling_eV": 0.92, "r²SCAN_gap_with_the_coupling_eV": 0.92, "valence_top_at": "near k = (0.92, 0, −0.58)", "conduction_bottom_at": "near k = (0.01, 0.01, −0.1)", "valence_spin_splitting_meV": 0, "valence_spin_splitting_coefficient_α_eV_Å": 0, "conduction_spin_splitting_meV": 0, "conduction_spin_splitting_coefficient_α_eV_Å": 0}, "structure": {"cell": {"a": 9.476, "b": 8.407, "c": 9.191, "beta": 119.94}, "sites": [["Cs", "4g", 0, 0.2399, 0], ["Ba", "4i", 0.275, 0, 0.4902], ["P", "4i", 0.1769, 0, 0.7701], ["P", "8j", 0.037, 0.218, 0.6366]], "relaxed_in": "r²SCAN+rVV10", "starting_structure": "a guess, made by putting other elements into another crystal's structure, and relaxing or resizing it with learned potentials"}, "ground_state": {"method": "r²SCAN+rVV10", "program": "dft", "energy_above_hull_meV_per_atom": 33, "magnetic_order": "none"}, "notes_on_the_results": {"notes": ["Without the coupling, neither edge is a threefold level that lies clear of the other bands, so no split-off energy is given.", "The remaining notes are on the crystal's structure and ground state.", "At its size, the gap in r²SCAN+rVV10 is typically 20 to 40% too narrow, by our tests, and can be under half the real one."]}, "run_times": {"this_property": ["r²SCAN single point, 2 runs (10 atoms): 7 s (32 k-points) and 20 s (128 k-points) on 4 vCPUs (Intel Xeon).", "r²SCAN single point with band energies, 2 runs (10 atoms, 75 k-points): 7 s (bands at 53 k-points) and 12 s (bands at 133 k-points) on 16 vCPUs (Intel Xeon).", "r²SCAN+SOC single point with band energies (10 atoms, 63 k-points, with a search for the band edges over many further k-points): 22 s on 16 vCPUs (Intel Xeon).", "Together these used 13 vCPU-minutes."]}}